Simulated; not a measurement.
{"film": "amorphous TiO₂", "guest": "Hf", "charge": "+4", "method": "Plane-wave PAW DFT in our DFT code, at Γ, in fixed periodic cells with one added atom of the guest. Many starts were proposed by a learned potential, and r²SCAN found every structure here, with a cutoff of 330 eV, coarse grids and a held total spin. Energies are single points at those structures, with a free spin and the program's search for lower electronic states, in r²SCAN, r²SCAN+rVV10 and PBEsol at 570 eV, and in HSE06 and DD-PBE0 at 510 eV. (The cutoffs are smooth, and the program's warnings quote their upper ends, 10% higher.) Another method may prefer another site, spin or path than r²SCAN's. DD-PBE0 is PBE0 with 1/ε∞ of exact exchange, here 0.18. A full shell with a wide gap was tested for a magnetic state only in r²SCAN. There is no spin–orbit coupling, and no thermal or zero-point term. A cell's highest filled and lowest empty Kohn–Sham levels are given where they lie at the guest, shifted for its images, which can put them outside the gap.", "cells": "The film is modelled by 6 periodic cells, with no surface, which were chosen from 8 for a low energy and a wide gap. First the learned potential PET-MAD-S 1.6 quenched them from the melt at a median rate of about 50 K/ps, with springs to keep hot anions from pairing. r²SCAN, in an earlier build of our DFT code, then aged each by keeping whichever of over 100 local disturbances lowered it, and r²SCAN+rVV10 relaxed it to zero stress. This record uses 3 of them.", "check_against_measurements": "This film and charge haven't been checked. In the method's main check, which it missed, singly charged ions' barriers in SiO₂ and As₂Se₃ were about a quarter too low. Six looser comparisons were from 56% too low to 31% too high, and four disputed or doubtful measurements were missed by factors of 2 to 9.", "known_errors": "Cells' barriers scatter by a median 21% of their mean. A missed chain leaves a barrier too high, and a missed site too low. Searched twice as hard from another seed, 11 barriers under 2.8 eV moved by a mean of 7% (37% at worst). Higher ones are usually too high: 11 moved by a mean of 12% (39% at worst), mostly downwards. The RPA, at r²SCAN's structures, differed from 113 full shells' barriers by a mean of 4%, and VASP's r²SCAN from 14 barriers by 1%. In cells four times as large, 9 barriers at charge +1 moved by a mean of 1.4%, and 3 other saddles weren't found again. Real films have rarer and deeper traps, and other defects, than a few small cells do.", "film_alone": {"atoms_in_a_cell": {"O": 72, "Ti": 36}, "density_g_per_cm3": 3.83, "r²SCAN_permittivity_at_Γ_as_a_median_of_three_cells": {"static": 33.0, "optical": 5.44}, "gap_at_Γ_eV": {"r²SCAN": 3.01, "r²SCAN+rVV10": 3.01, "PBEsol": 2.63, "HSE06": 4.2, "DD-PBE0": 4.3}}, "definitions": "A cell's barrier is the highest top on the lowest chain of hops found that takes the guest from its lowest site to a site at least 10 Å away, and counts from the lowest site. The search, in r²SCAN, pulled the guest from the low sites in many directions, ran elastic bands between some of them, converged the saddles that mattered, and relaxed to both sides of each. The other methods were run only at the first site and r²SCAN's one or two highest tops, so they can miss their own highest. It's that atom's own barrier, with no field and no other defect. The charge is the whole cell's, and the barrier has no correction for its images. The film's strain energy is that of its atoms as they stand, with the guest taken away, over the untouched film. Its lasting change compares the last site with the first, each emptied and relaxed. Two of the film's atoms count as bonded up to 0.33 Å over their covalent radii's sum, unless both are Si, Ge, B or P and they share two or more N, O or C neighbours. A bond is listed as broken or made only if their distance also changes by over 0.5 Å, and a metal's contacts with metals, Si or Ge aren't listed.", "this_charge's_mean_energy_over_the_stablest_at_mid-gap_eV": {"r²SCAN": 0.0, "HSE06": 0.0}, "mean_barrier_eV": {"r²SCAN": 3.51, "r²SCAN+rVV10": 3.54, "PBEsol": 3.26, "HSE06": 3.44, "DD-PBE0": 3.4}, "methods_spread_percent_of_r²SCAN's": 8, "methods_agree_on_the_cells'_order": true, "rates": {"about": "log₁₀ of the rate a second of such a move, from each method's mean barrier, with an assumed prefactor of 10¹³ a second, no field, and the film and the charge unchanged. An error of 0.2 eV is 1.5 powers of ten at 400 °C.", "100 °C": {"r²SCAN": -34.4, "r²SCAN+rVV10": -34.8, "PBEsol": -31.0, "HSE06": -33.5, "DD-PBE0": -32.9, "r²SCAN's_slowest_and_fastest_cells": [-46.4, -25.9]}, "400 °C": {"r²SCAN": -13.3, "r²SCAN+rVV10": -13.5, "PBEsol": -11.4, "HSE06": -12.8, "DD-PBE0": -12.5, "r²SCAN's_slowest_and_fastest_cells": [-19.9, -8.5]}}, "by_cell": {"cell 1": {"search": "15 paths that a learned potential proposed, 1024 pulls and 35 bands met 328 sites and 114 converged saddles, in 40,214 force calls, of which the last 9,489 gained little or nothing. It had gone on from a lower site that was found after it first ended.", "barrier_eV": {"r²SCAN": 2.88, "r²SCAN+rVV10": 2.91, "PBEsol": 2.5, "HSE06": 2.58, "DD-PBE0": 2.68}, "r²SCAN": {"lowest_site": {"film's_bonds_changed": {"broken": {"Ti–O": 11}, "made": {"Ti–O": 11}}, "neighbours_Å": "O 2.05, O 2.07, O 2.10, O 2.12, O 2.24, O 2.33, O 2.34", "guest's_Bader_charge_e": 2.77, "cell's_moment_μB": 0, "film's_strain_energy_eV": 5.92, "atoms_within_3.6_Å_of_the_guest_xyz": "O -1.27 -1.25 1.01; O -0.16 -1.16 -1.71; O 0.53 2.02 -0.18; O 1.89 -0.10 -0.95; O 1.03 -1.85 0.75; O 0.25 0.45 2.28; O -1.83 1.36 -0.50; Ti 1.60 -1.14 -2.49; Ti -0.19 -1.91 2.53; Ti -0.86 2.67 -1.53; O 2.85 0.07 1.46; Ti 2.96 -1.49 0.17; O 0.43 2.17 -2.77; Ti 0.47 -3.54 0.12"}, "highest_top": {"distance_from_the_lowest_site_Å": 6.7, "film's_bonds_changed_since_then": {"broken": {"Ti–O": 11}, "made": {"Ti–O": 10}}, "neighbours_Å": "O 2.01, O 2.04, O 2.12, O 2.16, O 2.19, O 2.35, O 2.39, O 2.80", "guest's_Bader_charge_e": 2.73, "cell's_moment_μB": 0, "film's_strain_energy_eV": 8.41, "atoms_within_3.6_Å_of_the_guest_xyz": "O -1.97 0.33 -0.17; O 1.89 0.77 -0.10; O 1.04 -1.59 -0.96; O 0.68 0.45 2.01; O -0.18 0.24 -2.17; O -0.03 2.23 -0.75; O -1.09 -1.51 1.51; O -1.57 -2.13 -0.92; Ti 2.51 0.45 1.64; Ti 1.24 -0.78 -2.68; Ti -2.70 -1.43 0.37; O -1.63 1.56 2.18; Ti 1.49 2.86 0.09; Ti -0.95 2.10 -2.43; Ti -0.15 -3.22 -0.91; O 2.53 -1.53 1.64; O 1.03 -3.38 0.61"}, "hops": [{"top_eV": 2.75, "neighbours_at_the_top_Å": "O 1.95, O 1.99, O 2.10, O 2.16, O 2.28, O 2.52", "next_site_eV": 0.82, "neighbours_there_Å": "O 2.10, O 2.12, O 2.13, O 2.15, O 2.17, O 2.17, O 2.17", "guest_moves_Å": 4.1, "film's_largest_move_Å": 1.8, "lesser_sites_passed": 2}, {"top_eV": 2.44, "neighbours_at_the_top_Å": "O 1.98, O 1.98, O 2.07, O 2.09, O 2.18, O 2.96, O 3.01", "next_site_eV": 0.51, "neighbours_there_Å": "O 2.03, O 2.06, O 2.09, O 2.17, O 2.19, O 2.29, O 2.50, O 2.98", "guest_moves_Å": 4.2, "film's_largest_move_Å": 1.5, "lesser_sites_passed": 7}, {"top_eV": 1.94, "neighbours_at_the_top_Å": "O 2.02, O 2.04, O 2.05, O 2.10, O 2.27, O 2.70, O 2.75", "next_site_eV": 1.07, "neighbours_there_Å": "O 2.02, O 2.06, O 2.08, O 2.13, O 2.15, O 2.28, O 2.64", "guest_moves_Å": 2.8, "film's_largest_move_Å": 0.6, "lesser_sites_passed": 1}, {"top_eV": 2.8, "neighbours_at_the_top_Å": "O 2.01, O 2.02, O 2.05, O 2.08, O 2.08, O 2.30", "next_site_eV": 1.01, "neighbours_there_Å": "O 2.09, O 2.09, O 2.11, O 2.18, O 2.21, O 2.30, O 2.37, O 2.44, O 2.85", "guest_moves_Å": 4.7, "film's_largest_move_Å": 0.8, "lesser_sites_passed": 7}, {"top_eV": 2.88, "top_is": "a site with next to no barrier beside it", "neighbours_at_the_top_Å": "O 2.01, O 2.04, O 2.12, O 2.16, O 2.19, O 2.35, O 2.39, O 2.80", "next_site_eV": 0.88, "neighbours_there_Å": "O 1.99, O 2.01, O 2.03, O 2.08, O 2.15, O 2.54, O 2.96", "guest_moves_Å": 3.0, "film's_largest_move_Å": 2.8, "lesser_sites_passed": 9}, {"top_eV": 2.83, "neighbours_at_the_top_Å": "O 1.95, O 1.99, O 2.02, O 2.03, O 2.30", "next_site_eV": 2.42, "neighbours_there_Å": "O 2.07, O 2.08, O 2.13, O 2.19, O 2.25, O 2.25, O 2.33", "guest_moves_Å": 2.9, "film's_largest_move_Å": 0.9, "lesser_sites_passed": 4}], "film's_bonds_changed_at_the_end": {"broken": {"Ti–O": 13}, "made": {"Ti–O": 12}}, "lasting_change_in_the_film_eV": 1.61}}, "cell 2": {"search": "5 paths that a learned potential proposed, 183 pulls and 11 bands met 128 sites and 31 converged saddles, in 9,093 force calls, of which the last 4,962 gained little or nothing.", "barrier_eV": {"r²SCAN": 3.25, "r²SCAN+rVV10": 3.31, "PBEsol": 3.15, "HSE06": 3.2, "DD-PBE0": 3.08}, "r²SCAN": {"lowest_site": {"film's_bonds_changed": {"broken": {"Ti–O": 3}, "made": {"Ti–O": 2}}, "neighbours_Å": "O 2.00, O 2.08, O 2.18, O 2.18, O 2.21, O 2.31, O 2.31, O 2.78", "guest's_Bader_charge_e": 2.73, "cell's_moment_μB": 0, "film's_strain_energy_eV": 6.11, "atoms_within_3.6_Å_of_the_guest_xyz": "O 0.19 1.75 -0.96; O -1.47 0.67 1.31; O -1.85 -0.07 -1.14; O 0.98 1.30 1.45; O 2.15 -0.49 0.08; O -0.88 -2.10 -0.35; O 0.65 -0.42 -2.18; O 0.88 -2.15 1.54; Ti 0.89 1.58 -2.56; Ti -3.08 0.67 0.42; Ti 2.46 -0.79 -1.92; Ti -1.85 -1.84 -1.98; Ti 2.78 1.03 1.41; Ti -0.34 2.30 2.46; O -2.58 2.24 -0.77; Ti -0.89 -3.17 1.20; O 2.65 1.18 -2.09"}, "highest_top": {"distance_from_the_lowest_site_Å": 3.1, "film's_bonds_changed_since_then": {"broken": {"Ti–O": 5}, "made": {"Ti–O": 3}}, "neighbours_Å": "O 1.99, O 2.02, O 2.02, O 2.08, O 2.14, O 2.78, O 2.82", "guest's_Bader_charge_e": 2.67, "cell's_moment_μB": 0, "film's_strain_energy_eV": 7.22, "atoms_within_3.6_Å_of_the_guest_xyz": "O 0.17 1.98 -0.12; O 1.99 0.01 0.30; O -1.85 -0.21 0.80; O -1.12 0.40 -1.70; O 0.26 0.03 2.12; O -0.26 -2.10 -1.79; O 1.75 1.11 -1.91; Ti 2.00 2.12 -0.01; Ti -2.82 0.95 -0.66; Ti -1.52 -0.75 2.54; Ti 2.12 0.28 2.41; Ti 0.13 1.47 -2.99; Ti -1.89 -1.28 -2.55; O 2.07 2.10 1.89; O -2.56 2.36 0.44; O -3.14 -0.99 -1.23"}, "hops": [{"top_eV": 3.25, "neighbours_at_the_top_Å": "O 1.99, O 2.02, O 2.02, O 2.08, O 2.14, O 2.78, O 2.82", "next_site_eV": 1.72, "neighbours_there_Å": "O 2.04, O 2.10, O 2.15, O 2.16, O 2.25, O 2.25, O 2.53", "guest_moves_Å": 4.4, "film's_largest_move_Å": 1.5, "lesser_sites_passed": 10}, {"top_eV": 3.15, "neighbours_at_the_top_Å": "O 1.98, O 2.05, O 2.11, O 2.19, O 2.49, O 2.59", "next_site_eV": 1.7, "neighbours_there_Å": "O 1.90, O 2.08, O 2.12, O 2.13, O 2.15", "guest_moves_Å": 2.9, "film's_largest_move_Å": 1.8, "lesser_sites_passed": 1}, {"top_eV": 2.52, "neighbours_at_the_top_Å": "O 1.95, O 2.08, O 2.11, O 2.16, O 2.17, O 2.98", "next_site_eV": 1.84, "neighbours_there_Å": "O 1.97, O 2.12, O 2.15, O 2.19, O 2.25, O 2.33, O 2.48", "guest_moves_Å": 1.2, "film's_largest_move_Å": 1.0}, {"top_eV": 2.74, "neighbours_at_the_top_Å": "O 1.91, O 2.05, O 2.10, O 2.25, O 2.27, O 2.85", "next_site_eV": 1.39, "neighbours_there_Å": "O 1.91, O 2.04, O 2.08, O 2.17, O 2.18, O 2.34", "guest_moves_Å": 1.8, "film's_largest_move_Å": 2.0, "lesser_sites_passed": 2}, {"top_eV": 3.08, "neighbours_at_the_top_Å": "O 1.99, O 2.02, O 2.12, O 2.15, O 2.37, O 2.41, O 2.48", "next_site_eV": 2.43, "neighbours_there_Å": "O 2.00, O 2.01, O 2.02, O 2.13, O 2.18, O 2.40, O 2.83", "guest_moves_Å": 1.4, "film's_largest_move_Å": 1.3}, {"top_eV": 3.03, "neighbours_at_the_top_Å": "O 1.97, O 2.00, O 2.06, O 2.14, O 2.45, O 2.55, O 2.69", "next_site_eV": 2.22, "neighbours_there_Å": "O 1.99, O 2.05, O 2.06, O 2.11, O 2.15, O 2.53", "guest_moves_Å": 1.3, "film's_largest_move_Å": 1.0}], "film's_bonds_changed_at_the_end": {"broken": {"Ti–O": 7}, "made": {"Ti–O": 5}}, "lasting_change_in_the_film_eV": 1.51}}, "cell 3": {"search": "11 paths that a learned potential proposed, 590 pulls and 24 bands met 466 sites and 76 converged saddles, in 35,556 force calls, of which the last 836 gained little or nothing.", "barrier_eV": {"r²SCAN": 4.4, "r²SCAN+rVV10": 4.39, "PBEsol": 4.12, "HSE06": 4.55, "DD-PBE0": 4.44}, "r²SCAN": {"lowest_site": {"film's_bonds_changed": {"broken": {"Ti–O": 17}, "made": {"Ti–O": 20}}, "neighbours_Å": "O 2.06, O 2.10, O 2.12, O 2.21, O 2.25, O 2.31, O 2.37, O 2.98", "guest's_Bader_charge_e": 2.81, "cell's_moment_μB": 0, "film's_strain_energy_eV": 6.19, "atoms_within_3.6_Å_of_the_guest_xyz": "O 1.45 1.28 -0.72; O 0.42 -1.43 -1.48; O -2.05 -0.53 -0.07; O -0.88 1.93 0.63; O -0.66 0.88 -1.97; O 1.53 0.54 1.64; O 0.80 -1.79 1.33; O -0.91 0.19 2.82; Ti 0.88 2.08 -2.48; Ti -1.10 1.98 2.51; O -0.81 -3.27 -0.37; O 3.17 -0.71 -1.34; Ti 2.34 2.20 1.45; Ti 1.88 -1.48 -2.64; Ti -2.61 -2.47 0.01"}, "highest_top": {"distance_from_the_lowest_site_Å": 1.2, "film's_bonds_changed_since_then": {"broken": {"Ti–O": 15}, "made": {"Ti–O": 12}}, "neighbours_Å": "O 1.86, O 1.98, O 2.17, O 2.24, O 2.27, O 2.37", "guest's_Bader_charge_e": 2.7, "cell's_moment_μB": 0, "film's_strain_energy_eV": 9.1, "atoms_within_3.6_Å_of_the_guest_xyz": "O 0.93 -1.28 0.97; O -0.90 0.76 1.59; O 1.59 1.22 0.82; O -0.68 -1.91 -0.94; O -2.13 0.37 -0.68; O 0.16 -0.06 -2.36; O -1.81 -2.15 1.10; Ti -0.04 -2.97 0.56; Ti -2.72 -1.50 -0.62; Ti 2.52 -0.12 1.99; O -0.99 3.18 -0.12; Ti -1.25 2.63 1.64; O 1.75 2.62 -1.27"}, "hops": [{"top_eV": 3.88, "top_is": "the highest point of a pull or a band, as no saddle converged", "neighbours_at_the_top_Å": "O 1.95, O 2.08, O 2.08, O 2.09, O 2.14, O 2.65, O 2.79", "next_site_eV": 1.04, "neighbours_there_Å": "O 1.98, O 2.07, O 2.08, O 2.11, O 2.14, O 2.39", "guest_moves_Å": 0.7, "film's_largest_move_Å": 3.5, "lesser_sites_passed": 4}, {"top_eV": 4.4, "top_is": "the highest point of a pull or a band, as no saddle converged", "neighbours_at_the_top_Å": "O 1.86, O 1.98, O 2.17, O 2.24, O 2.27, O 2.37", "next_site_eV": 1.14, "neighbours_there_Å": "O 1.97, O 2.09, O 2.12, O 2.13, O 2.14, O 2.20, O 2.91", "guest_moves_Å": 1.0, "film's_largest_move_Å": 2.4, "lesser_sites_passed": 4}, {"top_eV": 4.37, "top_is": "the highest point of a pull or a band, as no saddle converged", "neighbours_at_the_top_Å": "O 1.95, O 1.95, O 2.03, O 2.10, O 2.16, O 2.33, O 2.93", "next_site_eV": 1.38, "neighbours_there_Å": "O 2.07, O 2.14, O 2.17, O 2.18, O 2.20, O 2.21, O 2.24, O 2.25", "guest_moves_Å": 3.6, "film's_largest_move_Å": 2.0, "lesser_sites_passed": 3}, {"top_eV": 4.27, "neighbours_at_the_top_Å": "O 1.95, O 1.96, O 2.07, O 2.18, O 2.26, O 2.39", "next_site_eV": 0.55, "neighbours_there_Å": "O 2.04, O 2.06, O 2.07, O 2.08, O 2.12, O 2.18", "guest_moves_Å": 3.2, "film's_largest_move_Å": 2.3, "lesser_sites_passed": 13}, {"top_eV": 3.62, "top_is": "the highest point of a pull or a band, as no saddle converged", "neighbours_at_the_top_Å": "O 1.90, O 2.03, O 2.07, O 2.10, O 2.31, O 2.56, O 2.62", "next_site_eV": 0.76, "neighbours_there_Å": "O 2.03, O 2.06, O 2.06, O 2.09, O 2.15, O 2.15", "guest_moves_Å": 0.1, "film's_largest_move_Å": 1.0, "lesser_sites_passed": 2}, {"top_eV": 4.31, "neighbours_at_the_top_Å": "O 1.94, O 1.97, O 1.99, O 2.03, O 2.73, O 2.92", "next_site_eV": 1.57, "neighbours_there_Å": "O 1.99, O 2.01, O 2.07, O 2.12, O 2.16, O 2.18, O 2.75", "guest_moves_Å": 6.1, "film's_largest_move_Å": 2.3, "lesser_sites_passed": 8}], "film's_bonds_changed_at_the_end": {"broken": {"Ti–O": 35}, "made": {"Ti–O": 30}}, "lasting_change_in_the_film_eV": -0.18}}}, "doubts": ["Some of these results are doubtful; see the notes after them."], "notes_on_the_results": {"doubts": ["In cell 1 the guest leaves the film damaged, so a lower way probably exists, which may be a collective one.", "In cell 2 the guest leaves the film damaged, so a lower way probably exists, which may be a collective one.", "The highest top in cell 3 is the highest point of a pull or a band, as no saddle converged, so it's rough, and more often too high than too low.", "In the single step over the highest top in cell 3, one of the film's atoms moves 2.2 Å, and the guest only 0.4 Å. That may be what frees the guest, or a lower chain may avoid it.", "The search in cell 3 was still finding lower chains or sites near its end."]}, "run_times": ["further relaxations at one charge, in r²SCAN at the searches' cutoff, in our DFT code, 3 runs (109 atoms): 74 to 78 s each on one H100.", "a stretch of the search for hops, in r²SCAN at the searches' cutoff, in our DFT code, 11 runs (109 atoms): 327 to 2,539 s each on one H100.", "searches for saddles and their ends with a learned potential, and not DFT, 8 runs (109 atoms): 334 to 821 s each on one shared H100.", "saddles from proposed paths, in r²SCAN at the searches' cutoff, in our DFT code, 4 runs (109 atoms): 87 to 393 s each on one H100.", "bands that could complete a lower chain, in r²SCAN at the searches' cutoff, in our DFT code, 3 runs (109 atoms): 29 to 35 s each on one H100.", "relaxations of the film with the guest taken out, in r²SCAN at the searches' cutoff, in our DFT code, 4 runs (108 atoms): 465 to 666 s each on 4 vCPUs (AMD EPYC 9755).", "single points in r²SCAN, with the search for lower states, in our DFT code, 13 runs (108 to 109 atoms): 94 to 897 s each on 8 vCPUs (AMD EPYC 9755).", "single points in r²SCAN, then r²SCAN+rVV10, then PBEsol, with the search for lower states, in our DFT code, 9 runs (109 atoms): 136 to 246 s each on 8 vCPUs (AMD EPYC 9755).", "single points in HSE06, then DD-PBE0, with the search for lower states, in our DFT code, 9 runs (109 atoms): 16 to 33 s each on one H100."]}